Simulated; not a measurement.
{"formula": "LiBaInO3", "space_group": "P2_1/m", "property": "effective masses", "method": {"name": "r²SCAN without spin–orbit coupling or phonons, as the bare bands' conductivity masses, averaged over each edge's carriers at 300 K", "program": "The DFT code and BoltzTraP2 26.3.1", "known_error": "We have no test on bands as narrow as its holes', whose masses depend strongly on the functional, and whose real carriers often hop as small polarons, while in our tests the electrons' masses of 12 semiconductors were 8% off HSE06's."}, "notes": ["A carrier's mass is the harmonic mean over directions.", "The distance to the next band is the least at one k-point, among the states within 0.1 eV of the edge.", "Coordinates of k are in the reciprocal axes of the conventional cell.", "The remaining notes are on the crystal's structure and ground state.", "The gap in r²SCAN is typically 20 to 30% too narrow, by our tests."], "caution": "Some of these results are doubtful; see the notes after them.", "structure": {"cell": {"a": 7.113, "b": 3.413, "c": 7.351, "beta": 107.35}, "sites": [["Li", "2e", 0.0876, 0.25, 0.0962], ["Ba", "2e", 0.2055, 0.25, 0.7476], ["In", "2e", 0.6727, 0.25, 0.6579], ["O", "2e", 0.1251, 0.25, 0.3625], ["O", "2e", 0.5373, 0.25, 0.3482], ["O", "2e", 0.8121, 0.25, 0.9598]], "relaxed_in": "r²SCAN", "starting_structure": "a calculated one from the Alexandria database"}, "values": {"electron_mass_mₑ": 0.4, "electron_masses_by_direction_mₑ": {"along b": 0.34, "at 3° from the normal to the bc plane": 0.38, "at 3° from c": 0.51}, "electron_density_of_states_mass_mₑ": 0.39, "effective_density_of_conduction_states_at_300_K_per_cm3": 6.2e+18, "conduction_bottom_at": "Γ", "distance_to_the_next_conduction_band_eV": 0.83, "hole_mass_mₑ": 3.5, "hole_masses_by_direction_mₑ": {"at 3° from c": 1.9, "along b": 5.0, "at 3° from the normal to the bc plane": 8.7}, "hole_density_of_states_mass_mₑ": 11, "effective_density_of_valence_states_at_300_K_per_cm3": 8.9e+20, "valence_top_at": "near k = (0, 0.17, 0)", "distance_to_the_next_valence_band_eV": 0.0}, "ground_state": {"method": "r²SCAN", "program": "dft", "energy_above_hull_meV_per_atom": 7, "magnetic_order": "none"}, "notes_on_the_results": {"notes": ["HSE06 puts the valence top at zone-boundary point k = (0.5, 0.5, −0.5), so the holes' masses may differ from these."]}, "run_times": {"this_property": ["r²SCAN single point with band energies, 2 runs (12 atoms, 60 k-points): 11 s (bands at 1 k-point) and 23 s (bands at 91 k-points) on 4 vCPUs (Intel Xeon).", "r²SCAN single point with band energies, 4 runs (12 atoms, 60 k-points): from 7 s (bands at 320 k-points) to 20 s (bands at 262 k-points) on 16 vCPUs, summing to 52 s.", "BoltzTraP2, band interpolation and Boltzmann transport (12 atoms, 7 bands, 614 irreducible k-points): 12 s on 4 vCPUs (Intel Xeon).", "Together these used 17 vCPU-minutes."]}}